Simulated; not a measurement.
{"formula": "Ba3(BO3)As", "space_group": "P6_3/mmc", "property": "point defect", "of": {"defect": "N on O's site"}, "method": {"name": "r²SCAN supercell at one k-point, searched from several starting structures in PBEsol, relaxed in VASP, given its energies by single points in our DFT code, corrected for its size, and set against HSE06's band edges", "program": "VASP 6.6.1 for the supercells' structures, with our DFT code for their energies, our DFT code for the band edges and the permittivity, and pydefect 0.10.1 for the correction", "known_error": "Twenty-four acceptors' levels were 0.26 eV from measured ones on average, and mostly too deep, and localised holes were up to 0.8 eV too deep; formation energies were 0.5 eV off for Schottky and Frenkel pairs, nearly all in halides, and a like calculation of neutral oxygen vacancies was 0.8 eV off. All those tests but the oxygen vacancies' had VASP's energies for the supercells, and not our DFT code's. The cells weren't relaxed again in our DFT code, which would usually change the energies only slightly. A capture's relaxation and emission peak are more sensitive to that."}, "notes": ["Charges from +1 to −1 were calculated, in a supercell of 48 atoms whose images lie 9.6 Å apart. There, at one mean-value k-point, away from Γ, VASP relaxed six defect structures with PBEsol, and then, with r²SCAN, the best at each charge that the defect held. A relaxation stops, often at its first step in the second functional, once it is predicted to gain under 4 meV more in the first or 8 meV in the second, and that gain is counted. One that runs out of steps may have up to 50 meV left. The size correction (after Kumagai and Oba) uses a static permittivity of 13.6 to 15.2 by axis.", "Only the nearest neighbours are listed, so longer bonds may be left out.", "The remaining notes are on the crystal's structure and ground state.", "The gap in r²SCAN is typically 20 to 30% too narrow, by our tests."], "caution": "Some of these results are doubtful; see the notes after them.", "structure": {"cell": {"a": 5.534, "c": 13.914}, "sites": [["Ba", "2b", 0, 0, 0.25], ["Ba", "4f", "1/3", "2/3", 0.6021], ["B", "2c", "1/3", "2/3", 0.25], ["As", "2a", 0, 0, 0], ["O", "6h", 0.4782, 0.9564, 0.25]], "relaxed_in": "r²SCAN", "starting_structure": "a measured one from the Crystallography Open Database"}, "values": {"host_band_gap_eV": 2.29, "stable_charges": [0, -1], "further_charges_may_be_stable": true, "transition_levels": [{"charges": "0/-1", "above_valence_band_eV": 0.55, "below_conduction_band_eV": 1.75, "kind": "hole localised at the defect"}], "formation_energy_with_fermi_level_at_valence_band_top_eV": {"0": 1.33, "-1": 1.88}, "formation_energy_with_fermi_level_in_mid_gap_eV": 0.73, "growth_for_these_energies": {"favours_the_defect": "most", "chemical_potentials_from_elements_at_0_K_eV": {"N": -1.03, "O": -4.45}, "in_equilibrium_with": ["N₂ gas at 1000 K and 1 bar", "solid Ba₄As₂O from the Materials Project", "solid BaBON (structure by analogy)"]}, "unpaired_electrons": {"0": 1, "-1": 0}, "capture_of_a_carrier": {"charge_before": 0, "captures": "electron", "zero_phonon_line_eV": 1.75, "relaxation_energy_eV": 0.65, "mean_phonon_energy_meV": 65, "huang_rhys_factor": 10.0, "classical_barrier_to_nonradiative_capture_eV": 0.47, "emission_peak_if_radiative_eV": 1.1, "emission_width_at_300_K_eV": 0.52}}, "ground_state": {"method": "r²SCAN", "program": "our DFT code", "energy_above_hull_meV_per_atom": 0, "magnetic_order": "none"}, "notes_on_the_results": {"notes": ["Aligned by the mean electrostatic potential, HSE06's valence-band top lies 0.30 eV below r²SCAN's, and its conduction-band bottom 0.20 eV above r²SCAN's, whose gap is 1.80 eV with the supercell's settings. Unless it is said below, a deep level stays put while those edges move, so its depth changes by that edge's shift.", "The formation energies and levels are from single points in our DFT code with r²SCAN, at the same k-point, on the structures that VASP relaxed: the perfect cell's and the defect's at charges of +1, 0 and −1, and also as the trapped hole distorts it. The elements' energies are our DFT code's too, as the chemical potentials are. The structures, the spins, the orbitals that decide which states count and the relaxation that follows a capture are VASP's. So are r²SCAN's own gap and band edges above.", "At the level (0/−1) the hole is localised on a single N (one with 1 B and 4 Ba neighbours). Its energy is taken from the orbital that it empties, in the distorted cell with that orbital filled, since r²SCAN would spread it out, and moves with the valence-band top from r²SCAN to HSE06. It isn't known whether the defect can turn positive, since no starting structure put a second hole into the first one's distortion.", "At a charge of −1, it has 1 B at 1.42 Å, where O had 1 B at 1.39 Å. At a charge of 0 the defect has the localised hole. 67% of its orbital is on one N, with 15% in all on two Ba nearby. The N's bond to B, of 1.42 Å, lengthens by 0.01 Å, and its 4 bonds to Ba, of 2.63 to 2.72 Å, lengthen by between 0.06 and 0.18 Å.", "At a charge of 0 the defect can capture an electron from the conduction-band bottom, which frees 1.75 eV. The atoms then move, by 3.0 amu^½ Å in mass-weighted distance, and give 0.65 eV to phonons, so the emission peaks at 1.10 eV. Of that relaxation, 0.21 eV is the correction for the cell's size, mostly for the ions' polarisation beyond it. The motion and its forces are only those within the cell. By the forces that set off that motion, the phonons' mean energy is 65 meV, and so the Huang–Rhys factor is 10.0. That makes the band 0.48 eV wide at half its height in the cold, and 0.52 eV at 300 K. The two states' parabolas cross 0.47 eV up, which is the classical barrier to capture without light. Any error in HSE06's gap passes into these energies. Stiff modes rule the phonons' mean energy, so the Huang–Rhys factor is a lower bound. In our tests in GaN, this method's emission peaks were 0.15 to 0.9 eV too low.", "N₂ and O₂ are taken as no richer than at 1000 K and 1 bar, and all else is at 0 K. With the Fermi level less than 0.42 eV below the conduction-band bottom its energy is below zero, so it would form until it had pushed the Fermi level back."]}, "run_times": {"this_property": ["Our DFT code, r²SCAN single point, 6 runs: from 8 s (16 atoms, 32 k-points) to 34 s (48 atoms, 1 k-point, spin-polarised) on 4 vCPUs, summing to 1.9 min.", "Our DFT code, HSE06 single point with band energies (16 atoms, 32 k-points, bands at 1 k-point): 52 s on 16 vCPUs (AMD EPYC).", "Our DFT code, r²SCAN single point with band energies, 2 runs (16 atoms, 81 k-points): 14 s (bands at 4 k-points) and 15 s (bands at 13 k-points) on 4 vCPUs.", "Our DFT code, r²SCAN DFPT Γ-point phonons, permittivity and Born charges with their ground state (16 atoms, 50 k-points, further k-points of its own for the field's response): 59 s on 16 vCPUs (AMD EPYC).", "pydefect, finite-size charge corrections, 17 runs: 2 to 4 s each on 4 vCPUs, summing to 48 s.", "Its runs, timed or not, include those on the perfect crystal, and any on an element, but not those behind its hull of competing phases."]}}